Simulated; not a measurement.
{"formula": "Ca3TeS2", "space_group": "P-3m1", "property": "refractive index and optical absorption", "method": {"name": "r²SCAN+rVV10 by independent particles, moved to HSE06's gap, without excitons, local fields, phonons or spin–orbit coupling", "program": "dft", "known_error": "In our tests on 54 crystals with direct gaps over 1.2 eV, it missed the refractive index measured below the gap by 3% on average, while Abbe numbers were about a quarter too high, and absorption near the edge was often only half the measured."}, "notes": ["If p, d or f levels of Te form a band edge, spin–orbit coupling mixes them, which can shrink the spread between polarisations.", "The onsets share the error of HSE06's gap. In our tests on 150 semiconductors to which it gave 1 to 4 eV, HSE06 missed the measured gap by 0.3 eV on average, and was up to about 1 eV too narrow in ionic ones.", "The remaining notes are on the crystal's structure and ground state.", "The gap in r²SCAN+rVV10 is typically 20 to 30% too narrow, by our tests.", "With spin–orbit coupling a gap in r²SCAN+rVV10 is usually too narrow, so it needn't be nearer the real one than the gap without."], "caution": "Some of these results are doubtful; see the notes after them.", "values": {"refractive_index_at_long_wavelengths": 2.28, "electronic_permittivity": 5.2, "refractive_index_at_589_nm": 2.41, "refractive_index_at_589_nm_by_polarisation": {"across c": 2.42, "along c": 2.4}, "birefringence_at_long_wavelengths": 0.004, "birefringence_at_589_nm": 0.013, "abbe_number": null, "onset_of_direct_absorption_at_1_per_μm_eV": 2.94, "onset_above_band_gap_eV": 0.94, "onset_of_direct_absorption_at_10_per_μm_eV": 3.84, "direct_absorption_at_589_nm_per_μm": 0, "efficiency_of_an_ideal_solar_cell_0.5_μm_thick_by_direct_absorption_percent": 3.3}, "structure": {"cell": {"a": 4.16, "c": 10.266}, "sites": [["Ca", "1a", 0, 0, 0], ["Ca", "2d", "1/3", "2/3", 0.3102], ["Te", "1b", 0, 0, 0.5], ["S", "2d", "1/3", "2/3", 0.8445]], "relaxed_in": "r²SCAN+rVV10", "starting_structure": "a calculated one from the Open Quantum Materials Database"}, "ground_state": {"method": "r²SCAN+rVV10", "program": "dft", "energy_above_hull_meV_per_atom": 46, "magnetic_order": "none"}, "notes_on_the_results": {"notes": ["Every transition is moved up by 0.52 eV, which makes the least direct gap 2.94 eV, as in HSE06. The band gap in HSE06 is 2.00 eV, and without phonons nothing is absorbed between the two.", "The transition across r²SCAN+rVV10's least direct gap, at M, is allowed: its Kane energy 2|p|²/m is 1.03 eV, as a mean over polarisations (1.6 across c and 0.00 along c).", "Some polarisation reaches 1 per μm at 2.94 eV, and at 3.69 eV all of them do, a spread of 0.75 eV. By axis, it is first reached at 2.94 eV across c and 3.69 eV along c.", "Up to 10 eV, the mean ε₂, smoothed, has a peak of 8.2 at 6.5 eV.", "The mean index rises by 0.1209 from 656 to 486 nm, for an Abbe number of 11.7, which doesn't count, since with phonons the crystal would absorb some of that light across its indirect gap.", "Sunlight (AM1.5G) offers 14.5 mA/cm² above the band gap of 2.00 eV, of which a film 500 nm thick on a mirror, with no reflection at its front, absorbs 2.1 by direct transitions. With only the radiative loss of a perfect absorber with that gap, a film's efficiency would be 3.3%. With so indirect a gap a real film also absorbs with a phonon's help, as silicon does, and could be far more efficient.", "Spin–orbit coupling, which is left out, narrows the band gap by 0.27 eV, but hardly changes the least direct one."]}, "run_times": {"this_property": ["HSE06 single point (6 atoms, 72 k-points): 9 s on 16 vCPUs (AMD EPYC).", "r²SCAN+rVV10 single point with independent-particle optics, 2 runs (6 atoms, 144 k-points): 11 s (1 k-point for the optics, 27 empty bands) and 1.9 min (44 empty bands) on 4 vCPUs (AMD EPYC).", "Together these used 11 vCPU-minutes."]}}